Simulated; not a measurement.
{"formula": "BaPo(BO3)2", "space_group": "R-3", "property": "Bader charges", "method": {"name": "r²SCAN, with Bader's analysis of the density", "program": "our DFT code", "known_error": "In our tests on over 100 crystals, our DFT code's and VASP's mean charges of an element differed by 0.01 e in the median, and by about 0.3 e at most, in perchlorates, where our DFT code's match a calculation with all the electrons."}, "notes": ["A Bader charge is not an oxidation state: in a salt it's usually smaller, and in an alloy it also counts how the atoms share the space.", "Our own script averages the atoms' charges, and gives any maximum of the density on a bond between two like atoms of a non-metal or metalloid to those atoms.", "The values leave out spin–orbit coupling.", "The remaining notes are on the crystal's structure and ground state.", "Nearly all the compounds of Po from which the hull is built are copies of like elements' compounds, so a missing competing phase is likelier than usual.", "Without spin–orbit coupling, the gap in r²SCAN of a compound of Pb, Bi or Po can be far wider than the real one, as it is in PbTe and Bi₂Te₃.", "With spin–orbit coupling a gap in r²SCAN is usually too narrow, so it needn't be nearer the real one than the gap without."], "values": {"mean_charges_e": {"Ba": 1.69, "B": 2.41, "Po": 2.57, "O": -1.51}, "mean_basin_volumes_Å3": {"Ba": 25.0, "B": 1.7, "Po": 15.4, "O": 16.5}}, "structure": {"cell": {"a": 5.2, "c": 18.345}, "sites": [["Ba", "3a", 0, 0, 0], ["B", "6c", 0, 0, 0.2374], ["Po", "3b", 0, 0, 0.5], ["O", "18f", 0.0468, 0.2852, 0.24]], "relaxed_in": "r²SCAN", "starting_structure": "a guess, made by putting other elements into another crystal's structure, with its cell estimated from like compounds, by learned potentials and a fit to DFT's volumes"}, "ground_state": {"method": "r²SCAN", "program": "our DFT code", "energy_above_hull_meV_per_atom": 20, "magnetic_order": "none"}, "run_times": {"this_property": ["Our DFT code, r²SCAN single point with Bader charges (10 atoms, 245 k-points): 13 s on 4 vCPUs (Intel Xeon)."]}}